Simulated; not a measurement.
{"formula": "Ni3V2O8", "space_group": "Cmce", "property": "the elastic constants, and the bulk, shear and Young's moduli, in a hybrid", "method": {"name": "small strains in a hybrid, starting from the crystal as relaxed in r²SCANh", "program": "dft", "run_in": "r²SCANh", "as_run": ["The DFT code strained the relaxed crystal in r²SCANh. Its stresses aren't corrected for its coarse k-mesh, since we make no such correction for a magnetic insulator."], "in_general": "The crystal is strained slightly along each independent direction, in the hybrid that relaxed it and its own magnetic order. Each cell's atoms are relaxed on a coarse k-mesh, and r²SCAN's change of stress on a fine one corrects for that, except in a magnetic or correlated insulator, or where a strain nearly closes r²SCAN's gap. The moduli are Hill's means at 0 K. The DFT code relaxes the crystal and each strained cell's atoms, and gives the stresses. Our own scripts combine them and fit the constants."}, "notes": ["The DFT code strained the relaxed crystal in r²SCANh. Its stresses aren't corrected for its coarse k-mesh, since we make no such correction for a magnetic insulator."], "structure": {"cell": {"a": 5.887, "b": 11.353, "c": 8.194}, "sites": [["Ni", "4a", 0, 0, 0], ["Ni", "8e", 0.25, 0.1301, 0.25], ["V", "8f", 0, 0.1243, 0.6186], ["O", "8f", 0, -0.0007, 0.246], ["O", "8f", 0, 0.2487, 0.2296], ["O", "16g", 0.2339, 0.1186, 0.499]], "relaxed_in": "r²SCANh", "starting_structure": "a measured one from the Crystallography Open Database"}, "values": {"bulk_modulus_in_GPa": 148, "shear_modulus_in_GPa": 74, "Young's_modulus_in_GPa": 190}, "notes_on_the_results": {"notes": ["Elastic constants in GPa (atoms relaxed under strains of about 1%, x along a and y in the plane of a and b, averaged over magnetic domains): C₁₁ = 236, C₁₂ = 98.4, C₁₃ = 95.9, C₂₂ = 264, C₂₃ = 99.0, C₃₃ = 249, C₄₄ = 67.5, C₅₅ = 78.7, C₆₆ = 72.3.", "A polycrystal, by Hill's mean: bulk modulus 148 GPa, shear modulus 74.0 GPa, Young's modulus 190 GPa, Poisson's ratio 0.29."]}, "run_times": {"this_calculation": ["r²SCANh relaxation in a fixed cell for the elastic constants, 9 runs (26 atoms, 24 k-points, spin-polarised): from 60 s (4 steps) to 2.6 min (5 steps) on 16 vCPUs, summing to 14 min."]}}